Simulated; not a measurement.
{"formula": "BaRh3Zn2", "space_group": "P6/mmm", "property": "orbital make-up of the electronic states", "method": {"name": "r²SCAN, with Löwdin's projections of the states", "program": "our DFT code", "known_error": "In our tests on 61 crystals, our DFT code and VASP agreed within 0.05 eV on a centre and 1 point on a share nine times in ten, but another choice of orbitals often changes a share by 10 to 60% of itself, and typically moves a centre by 0.1 eV, or by 0.3 for an early metal's d and 0.7 for a metal's p."}, "notes": ["Our DFT code projects the states on free atoms' orbitals, made orthogonal by Löwdin's method, and our own script averages over energy, so counts and shares are approximate.", "A shell's centre is the mean energy of the middle 80% of its filled states, over all its element's atoms, and its marks are the means around their 10% and 90% points. Its count includes its share of the bonds, so a formally empty shell has one too.", "In our tests against measurement (in arXiv:1505.05245 and arXiv:2007.11150), r²SCAN put the d states of Zn and Cd 1.6 to 3.2 eV too high.", "Energies are from the Fermi level, and states are counted down to −12 eV, or −17 for Ba 5p and Zn 3d. A shell may have gaps between its marks, so its centre is a mean and needn't be a level. Weight in a distant band can pull a mark far out, and the centre too.", "Densities of states are of both spins, and are converged to about 5%, except beside narrow peaks and in dips. Those at the Fermi level are averaged over about 0.1 eV, so beside a steep edge they take in its tail.", "The rest of the states lies in shells that aren't named, such as most elements' outer s, or in no orbital, as between the atoms. Most metals' empty p shells aren't projected on, so their neighbours' counts and shares take in part of that weight.", "The empty d shell of Ba is projected on for the shares, and not for the counts.", "The d shell of Ba is wide enough to take in part of the neighbours' states, so its weight at the Fermi level can be too high.", "These states are calculated without spin–orbit coupling, which would split Ba 5p."], "values": {"filled_shells": {"Ba 5p": {"electrons_per_atom": 6.0, "centre_eV": -12.66, "lower_mark_eV": -12.9, "upper_mark_eV": -11.4}, "Rh 4d": {"electrons_per_atom": 8.7, "centre_eV": -1.59, "lower_mark_eV": -3.5, "upper_mark_eV": -0.3}, "Zn 3d": {"electrons_per_atom": 10.0, "centre_eV": -6.81, "lower_mark_eV": -7.0, "upper_mark_eV": -6.4}}, "states_at_the_fermi_level_per_eV_per_atom": 0.72, "mean_states_per_eV_per_atom_in_ranges_from_the_fermi_level": {"−1.5 to 0 eV": 1.55, "−0.3 to 0 eV": 1.66, "0 to 0.3 eV": 0.43, "0 to 1.5 eV": 0.38}, "shares_at_the_fermi_level_percent": {"Rh 4d": 87, "Ba 5d": 2, "Zn 3d": 2, "the rest": 9}, "states_at_the_fermi_level_per_eV_per_atom_of_its_element": {"Ba 5d": 0.092, "Rh 4d": 1.26, "Zn 3d": 0.038}}, "structure": {"cell": {"a": 5.63, "c": 3.95}, "sites": [["Ba", "1a", 0, 0, 0], ["Rh", "3g", 0.5, 0, 0.5], ["Zn", "2c", "1/3", "2/3", 0]], "relaxed_in": "r²SCAN", "starting_structure": "a calculated one from the Alexandria database"}, "ground_state": {"method": "r²SCAN", "program": "our DFT code", "energy_above_hull_meV_per_atom": 34, "magnetic_order": "none"}, "notes_on_the_results": {"notes": ["Within 1.5 eV of the Fermi level the density of states, per eV and atom and averaged over about 0.1 eV, is highest (2.10) at −0.30 eV. It stays above half of that from −2.93 to −0.03 eV, which reaches beyond those 1.5 eV. Within 1.5 eV of the Fermi level it is lowest (0.30) at +0.45 eV."]}, "run_times": {"this_property": ["Our DFT code, r²SCAN single point with density of states, 2 runs (6 atoms, 441 k-points, 3,332-point k-mesh for the density of states): 23 to 28 s each on 4 vCPUs (AMD EPYC).", "Of these, the runs added for the analysis of the shells (methods run: r²SCAN) used 92 vCPU-seconds.", "Of these, the runs added for the analysis of the Fermi level (methods run: r²SCAN) used 1.9 vCPU-minutes.", "A calculation may also rest on runs that weren't added for it."]}}